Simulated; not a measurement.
{"formula": "Sr2Al6O11", "space_group": "Pnnm", "property": "a calculation that gave no result", "of": {"calculation": "the study of a defect in HSE06", "settings": {"put": "Er", "on": "Sr", "light": true}}, "method": {"name": "the study of a defect in HSE06, for the crystal as relaxed in r²SCAN", "program": "VASP 6.6.1"}, "notes": ["The remaining notes are on the crystal's structure and ground state.", "The gap in r²SCAN is typically 20 to 30% too narrow, by our tests."], "structure": {"cell": {"a": 4.883, "b": 21.936, "c": 8.404}, "sites": [["Sr", "4g", 0.0392, 0.1545, 0], ["Sr", "4g", 0.3818, 0.6386, 0], ["Al", "2a", 0, 0, 0], ["Al", "2c", 0, 0.5, 0], ["Al", "4e", 0, 0, 0.3331], ["Al", "8h", 0.0085, 0.4256, 0.321], ["Al", "8h", 0.1191, 0.286, 0.2054], ["O", "4g", 0.062, 0.2966, 0], ["O", "4g", 0.3294, 0.4551, 0], ["O", "4g", 0.3267, 0.0558, 0], ["O", "8h", 0.0033, 0.6537, 0.3187], ["O", "8h", 0.0246, 0.7843, 0.2629], ["O", "8h", 0.1504, 0.9513, 0.163], ["O", "8h", 0.1773, 0.5482, 0.1583]], "relaxed_in": "r²SCAN", "starting_structure": "a measured one from the Crystallography Open Database"}, "ground_state": {"method": "r²SCAN", "program": "our DFT code", "energy_above_hull_meV_per_atom": 0, "magnetic_order": "none"}, "notes_on_the_results": {"notes": ["Not enough of the hybrid's runs finished soundly to give an energy."]}, "run_times": {"this_calculation": ["Our DFT code, r²SCAN single point (76 atoms, 12 k-points): 35 s on 4 vCPUs (Intel Xeon 6975P-C).", "Our DFT code, HSE06 single point with band energies (76 atoms, 8 k-points, bands at 4 k-points): 5.3 min on 32 vCPUs (AMD EPYC).", "Our DFT code, r²SCAN single point with band energies (76 atoms, 24 k-points, bands at 4 k-points): 20 s on 16 vCPUs (AMD EPYC).", "Our DFT code, r²SCAN DFPT Γ-point phonons, permittivity and Born charges with their ground state (76 atoms, 12 k-points, further k-points of its own for the field's response): 8.7 min on 16 vCPUs (AMD EPYC).", "pydefect, finite-size charge corrections, 51 runs: 2 to 9 s each on 4 vCPUs, summing to 2.3 min."]}}